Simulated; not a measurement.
{"material": "amorphous Hf₅₉Si₃₀Zr₁₁ oxide", "nominal_atomic_percent": {"Hf": 19.67, "O": 66.67, "Si": 10.0, "Zr": 3.67}, "how_its_cells_were_made": "The learned potential PET-MAD-S 1.6 cooled 6 melts of about 100 atoms (starting temperature 4300 to 4400 K) at 95 to 98 K/ps, with its pressure corrected to DFT's, to 45% of their starting temperature, and then to 300 K in a few ps. VASP, in r²SCAN+rVV10 without spin, then relaxed each glass's atoms and volume at 0 K. Springs kept the hot anions from pairing. So fast a quench leaves more disorder than a real glass has, and the composition may really crystallise or unmix.", "cell": "Number 6 of 6. One cell's values scatter about the glass's.", "atoms_in_the_cell": {"Hf": 20, "O": 66, "Si": 10, "Zr": 3}, "structure": {"method": "A learned potential's quench, last relaxed in r²SCAN+rVV10 by our DFT code.", "cubic_cell_side_angstrom": 10.706, "positions_angstrom": {"Hf": [[3.21, 2.51, 3.18], [0.96, 9.9, 6.36], [4.9, 5.72, 10.42], [6.77, 10.34, 1.9], [7.62, 4.82, 7.67], [2.73, 10.6, 8.98], [9.04, 1.77, 6.37], [1.67, 6.37, 7.86], [7.36, 9.63, 5.1], [9.45, 7.42, 7.32], [10.06, 0.77, 3.26], [2.31, 3.51, 10.38], [7.5, 3.0, 3.75], [10.23, 10.36, 10.22], [1.85, 2.63, 7.2], [9.28, 8.23, 2.61], [4.39, 4.74, 7.59], [8.11, 7.61, 10.49], [6.51, 6.5, 4.98], [3.72, 9.9, 3.81]], "O": [[9.81, 1.64, 9.82], [1.19, 7.19, 9.6], [5.76, 9.91, 3.57], [5.95, 2.71, 7.8], [3.22, 2.76, 1.27], [2.34, 9.43, 5.05], [5.9, 5.03, 6.29], [9.68, 0.92, 1.36], [2.21, 0.65, 7.0], [6.05, 7.74, 10.11], [7.55, 1.17, 5.04], [6.25, 9.64, 8.44], [6.42, 5.31, 0.97], [7.6, 7.89, 4.02], [0.64, 6.99, 1.9], [8.46, 6.46, 8.91], [6.07, 5.23, 8.82], [10.18, 7.29, 4.13], [10.45, 2.72, 7.65], [8.11, 6.31, 6.34], [5.2, 9.97, 0.82], [8.88, 9.12, 6.24], [8.78, 9.05, 8.94], [2.71, 8.8, 2.16], [2.05, 6.67, 4.09], [3.87, 1.09, 4.57], [0.33, 3.88, 10.21], [2.76, 0.47, 2.52], [5.66, 10.62, 6.2], [10.44, 0.55, 5.41], [4.44, 0.96, 9.12], [10.56, 5.71, 7.5], [7.33, 1.58, 2.28], [5.97, 8.23, 6.18], [8.38, 3.76, 1.8], [0.66, 10.11, 8.55], [8.17, 0.72, 7.8], [7.31, 5.13, 3.53], [9.57, 2.68, 4.15], [1.42, 10.38, 0.31], [3.12, 5.78, 6.25], [3.76, 6.3, 8.76], [9.75, 8.7, 0.58], [2.2, 4.33, 8.28], [0.2, 4.86, 3.41], [8.54, 3.67, 9.24], [0.74, 7.99, 6.91], [8.7, 6.43, 1.5], [5.58, 2.91, 4.15], [3.74, 3.0, 6.55], [6.35, 2.3, 10.46], [4.66, 6.58, 4.22], [4.31, 3.63, 9.58], [3.18, 4.34, 3.91], [1.02, 3.42, 5.56], [4.31, 7.28, 0.97], [7.46, 8.58, 1.52], [1.11, 2.3, 3.22], [2.89, 5.35, 0.4], [8.58, 10.08, 3.37], [3.37, 8.92, 10.1], [0.42, 9.87, 2.75], [8.04, 3.46, 6.1], [7.8, 0.08, 10.4], [1.99, 1.87, 9.23], [3.74, 9.31, 7.6]], "Si": [[0.36, 3.44, 4.13], [4.8, 8.59, 0.11], [5.29, 2.31, 9.26], [1.78, 10.07, 1.85], [3.3, 5.8, 4.61], [7.66, 10.29, 8.82], [5.26, 9.35, 7.17], [0.63, 6.43, 3.43], [10.08, 3.12, 9.18], [7.69, 5.24, 1.92]], "Zr": [[8.2, 2.22, 0.39], [2.18, 7.25, 0.56], [5.31, 1.91, 5.86]]}}, "density": {"method": "The volume that VASP's r²SCAN+rVV10 gave after the learned potential's quench.", "known_error": "It was 4% from the measured density (root mean square) in 45 oxide glasses and dense films.", "g_per_cm3": 7.01}, "thermal_conductivity": {"method": "Calculated by the harmonic theory of Allen and Feldman, in r²SCAN+rVV10 without spin, by our plane-wave PAW DFT code. That relaxed the cell's atoms again at its volume, to 0.003 eV/Å, and found its force constants by perturbation theory, at 500 eV and Γ. They were interpolated to 4×4×4 wavevectors, with the long-ranged forces of the Born charges. A mode's diffusivity sums its couplings to the others by the heat flux, and we gave that sum's delta function a Gaussian's standard deviation of 1.2 meV, which is four spacings of the lower half of the modes. The modes have Bose–Einstein statistics, and the structure is frozen at every temperature. Anharmonicity, the long free paths of sound waves, any electrons' heat and a film's interfaces are left out.", "known_error": "It usually reads low, and it failed its check on films. For about 55 bulk oxide glasses at room temperature, it gave a median 0.8 of the measured value, and 0.65 to 1.1 for eight in ten. About a quarter of those were measured as diffusivities, which we multiplied by our own heat capacities. For 19 oxide and nitride films the median was 0.8 too, but that range was 0.5 to 1.6, and it predicted the changes between one laboratory's films no better than assuming none. In–Zn and In–Ga–Zn oxides read 0.45 to 0.75, and no oxide of Hf or Zr could be checked. Other temperatures are nearly unchecked, and the cold values can be much lower still, as Si₃N₄'s was at 100 K.", "at_300_k_w_per_m_k": 0.72, "along_x_y_and_z_at_300_k_w_per_m_k": [0.747, 0.704, 0.709], "by_temperature_w_per_m_k": {"100 K": 0.359, "150 K": 0.491, "200 K": 0.591, "250 K": 0.665, "300 K": 0.72, "400 K": 0.79, "500 K": 0.832, "600 K": 0.857}}, "dielectric_response": {"method": "Perturbation theory in r²SCAN+rVV10 by our DFT code, on a shifted 2×2×2 mesh, with the ions' part from the harmonic modes at Γ. One soft mode can dominate that part in a cell.", "known_error": "These weren't themselves checked against measurements. In 356 oxide cells both constants were a median 2% above those of a method in VASP, whose static constant erred by about 25% against measured oxides. That one was 1.6 to 1.8 times too high for five of nine films with much La or Zr, and only 0.4 to 0.6 of the four highest measured constants, those of Nb₂O₅, SrTa₂O₆, LaLuO₃ and a bismuth borate.", "electronic_dielectric_constant": 3.79, "static_dielectric_constant": 15.3, "mean_born_charges_e": {"Hf": 4.91, "O": -2.25, "Si": 3.54, "Zr": 4.94}}, "run_times": ["r²SCAN+rVV10 relaxation, perturbation theory with a field and Allen–Feldman sums in our DFT code (99 atoms): 702 s on 16 vCPUs (AMD EPYC)."]}